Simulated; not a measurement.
{"film": "amorphous In–Ga–Zn oxide (In:Ga:Zn = 2:2:1)", "defect": "one added H", "method": "Plane-wave PAW DFT in VASP 6.6.1, with the potentials In_d, Ga_d_GW, Zn, O and H, at 450 eV, in a periodic amorphous cell of about 72 metal atoms, made self-consistent at the one k-point (¼, ¼, ¼). Each run begins with a rough one in PBEsol, which in a charged cell gives a BRMIX warning, as it starts from neutral atoms. Every run is a single point at a structure that r²SCAN relaxed in our DFT code, in a cell that a learned potential had quenched. A defect's structure is a minimum from a search about one site. It needn't be the lowest there, nor its charge the stable one. The cell has one defect for about 100 O, and a uniform background cancels any charge. Its O are matched to the perfect film's by the least movement, which also names any vacant site, and a distance from the defect is from the nearest of that site and its H. r²SCAN and LAK are meta-GGAs, and HSE06 is a screened hybrid. A shift is a core electron's binding energy, as XPS sees it, less its element's mean in the perfect cell. An initial-state shift has no hole, and is that of the depth of r²SCAN's 1s level, for the metals too. A shift with the hole comes from the cost in total energy of taking an electron from one atom's O 1s, In 3d, Ga 2p or Zn 2p shell and out of the cell, while the valence electrons relax, without spin, and the atoms and the other core electrons are held. That cost less the 1s level's depth is set against its mean over eight O, or two atoms of that metal, drawn at random from the perfect cell, and the difference is added to the initial-state shift. A defect's cell is aligned with the perfect one on the levels of the half of the atoms that lie furthest from the defect. The atoms described are any hydroxyl's O, the nearest metal to any H on metal and, where electrons are trapped, the nearby metal or pair of metals whose spheres gain most s electrons in r²SCAN. Beside an H, those must also match the metals that hold the electrons in our DFT code. If that leaves no O or no metal, the most changed one is added, which is that within 4 Å whose 1s level the defect moves most, up or down. In, Ga and Zn count as bonded to O within 2.65, 2.35 and 2.5 Å, and to H within 2.45, 2.2 and 2.25, and H to O within 1.3.", "film's_making": "The film is modelled by 8 cubic, periodic and stoichiometric cells of 168 atoms, with no surface and no hydrogen of their own. A learned potential cooled each from a melt, at 10 K/ps from 1,900 to 700 K, at no pressure. r²SCAN relaxed the cells to zero pressure, though a cube keeps a shear stress of about 1 GPa, and aged them: it put a vacancy (neutral, and +2) or a proton at each O, or a hydride beside each metal atom, relaxed, undid that and relaxed again, and kept any form that was over 0.04 eV lower with no O–O or metal–metal bond. A wider search can still find lower ones. A sputtered or ALD film isn't made so, and its structure may differ.", "known_errors": "An initial-state shift can have the wrong sign beside a defect: in our first 450 or so defects, r²SCAN's hole added 0.4 to 1.0 eV at a hydroxyl, and took 0.3 to 1.0 eV from a metal with trapped electrons, 0.2 ± 0.1 from a hydride's metal and 0.1 ± 0.2 from an O beside a vacancy. Beside a charged defect that was alone, with no free carriers, the shifts would be roughly 0.2 eV higher for each positive charge and lower for each negative one, which can be 100% of them, and that isn't added. The few drawn atoms leave the zero of the shifts with a hole unsure by about 0.04 eV, or 8% of a shift of 0.5 eV. In five defects' cells, a cutoff of 600 eV or four k-points moved r²SCAN's shifts by at most 0.01 eV, or 2% of their mean size. Between gases, such shifts were within about 5% of those of PySCF with all electrons, though each metal had only two or three gases. No larger cell was tried, and no second code has repeated a film.", "lab_check": "Against hydroxyls' measured O 1s shifts in eight crystalline hydroxides and oxyhydroxides, r²SCAN's were 14% (0.16 eV) off on average, mostly too small, which passes our bar of 25%. LAK's and HSE06's were 12% off. In amorphous InGaZnO₄, ZnGa₂O₄ and ZnAl₂O₄, seven separations of O 1s from a metal's line, less the same in that metal's own oxide, were 92% (0.23 eV) off in r²SCAN, which misses that bar, though the sources themselves scatter by 0.1 to 0.3 eV. The shifts of metal–metal bonds in GaSe and InSe had the right sign and were 33% too small, but are too few for a test. No shift at a vacancy or a hydride was checked.", "series": "XPS shifts: added H atoms in amorphous In–Ga–Zn oxide (In:Ga:Zn = 2:2:1)", "cell": {"name": "cell 1, site 90", "atoms_with_no_defect": "In28 Ga28 Zn14 O98", "side_Å": 12.92, "film's_density_g/cm³": 5.88}, "charge": "−1", "hydrogen_is": "H on metal", "atoms_within_4_Å_of_the_defect_or_described_below,_by_their_numbers_in_this_cell,_xyz_in_Å": "H 168: 0.00 0.00 0.00; Ga 49: -1.34 -1.22 0.12; In 11: 0.06 1.09 1.50; O 127: 0.91 -0.36 -1.97; O 90: -1.59 -0.43 1.75; O 163: -2.07 -0.18 -1.43; O 83: 0.01 -2.54 0.11; O 125: -1.22 2.38 0.30; Ga 30: -1.94 1.70 -1.21; O 167: 1.03 -0.52 2.68; O 72: 2.14 1.73 1.16; In 3: 2.44 -1.51 -1.10; O 71: 2.76 -1.53 0.87; In 10: -0.81 -0.73 -3.12; In 21: 1.28 -2.64 1.91; In 15: 3.06 0.12 2.11; O 101: -3.00 -2.22 -0.10; Ga 45: 1.95 0.49 -3.21; O 160: -0.06 2.45 3.07; O 156: -1.45 2.33 -2.84", "about_this_form": ["This form came from a search for H on metal, which usually isn't the lowest at this charge: in r²SCAN a hydroxyl beside a metal–metal bond is often lower."], "atoms": [{"line": "O 1s of atom 90", "is": "the most changed O within 4 Å", "neighbours_(and_how_many_O_each_metal_has)": "Ga at 1.83 Å (4 O), In at 2.03 Å (5 O), In at 2.26 Å (5 O)", "from_the_defect_Å": 2.41, "in_the_perfect_film": "Ga at 1.82 Å (4 O), In at 2.13 Å (5 O), In at 2.18 Å (5 O)", "moved_from_there_Å": 0.33, "initial-state_shift_in_r²SCAN_eV": -0.87, "of_which_the_change_from_the_perfect_film_eV": -0.67, "shift_with_the_hole_eV": {"r²SCAN": -0.89, "LAK": -0.91, "HSE06": -0.93}}, {"line": "Ga 2p of atom 49", "is": "the nearest metal to an H on metal", "neighbours": "O at 1.83, 1.89, 1.95 and 2.01 Å; H at 1.82 Å; nearest metal In at 3.03 Å", "from_the_defect_Å": 1.82, "in_the_perfect_film": "O at 1.82, 1.85, 1.87 and 1.94 Å; nearest metal Ga at 3.07 Å", "moved_from_there_Å": 0.3, "initial-state_shift_in_r²SCAN_eV": -0.08, "of_which_the_change_from_the_perfect_film_eV": -0.37, "shift_with_the_hole_eV": {"r²SCAN": -0.27, "LAK": -0.26, "HSE06": -0.28}}], "other_atoms_within_4_Å": {"columns": "the atom (and its neighbours), its distance from the defect in Å, its initial-state shift in r²SCAN, and the change in that from the perfect film, in eV", "rows": ["In 11 (5 O and 1 H, was 5 O) 1.86 -0.83 -0.49", "O 127 (In2Ga) 2.20 -0.31 -0.12", "O 163 (In2Ga2) 2.52 0.81 -0.18", "O 83 (In2Ga) 2.55 -0.07 -0.29", "O 125 (InGaZn) 2.69 -0.38 -0.35", "Ga 30 (4 O) 2.84 -0.26 -0.11", "O 167 (In3Zn) 2.92 -0.74 -0.27", "O 72 (In2Ga) 2.99 -0.67 -0.26", "In 3 (5 O) 3.07 -0.62 -0.08", "O 71 (In3) 3.28 -0.88 -0.08", "In 10 (5 O) 3.30 0.33 -0.05", "In 21 (6 O) 3.50 -0.28 -0.15", "In 15 (6 O) 3.72 -0.49 -0.11", "O 101 (InGa2) 3.74 -0.05 -0.31", "Ga 45 (4 O, was 5 O) 3.79 -0.02 0.02", "O 160 (In3) 3.93 -0.51 -0.06", "O 156 (InGaZn) 3.95 -0.58 -0.04"]}, "initial-state_shifts_in_r²SCAN_of_the_cell's_98_O": {"mean_change_from_the_perfect_film_of_the_11_within_4_Å_eV": -0.24, "greatest_eV": {"here": 0.92, "at_the_same_sites_in_the_perfect_film": 1.0}, "number_over_+0.8_eV": {"here": 2, "at_the_same_sites_in_the_perfect_film": 2}}, "rough_addition_to_the_shifts_beside_the_defect_if_it_were_alone,_with_no_background_or_free_carriers,_as_a_point_charge_in_the_film's_calculated_static_permittivity_eV": -0.21, "mean_seconds_for_one_hole_on_16_vCPUs,_with_the_last_two_starting_from_r²SCAN's_orbitals": {"the start in PBEsol": 248, "r²SCAN": 413, "LAK": 472, "HSE06": 3030}, "run_times": ["r²SCAN ground state, with core levels and field gradients, in VASP, 2 runs (168 to 169 atoms): 636 to 822 s each on 16 vCPUs (Intel Xeon).", "single points with a core hole in r²SCAN, then LAK, then HSE06, in VASP, 2 runs (169 atoms): 3,038 to 5,292 s each on 16 vCPUs (AMD EPYC).", "LAK ground state, with core levels and field gradients, in VASP (169 atoms): 825 s on 16 vCPUs (AMD EPYC).", "HSE06 ground state, with core levels and field gradients, in VASP (169 atoms): 4,042 s on 16 vCPUs (AMD EPYC)."]}